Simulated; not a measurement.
{"formula": "Rh13Al2", "space_group": "P-1", "property": "Bader charges", "method": {"name": "r²SCAN, with Bader's analysis of the density", "program": "our DFT code", "known_error": "In our tests on over 100 crystals, our DFT code's and VASP's mean charges of an element differed by 0.01 e in the median, and by about 0.3 e at most, in perchlorates, where our DFT code's match a calculation with all the electrons."}, "notes": ["Sites are numbered by element in the order of the structure's list, and are given only where an element's atoms differ by 0.05 e or more.", "A Bader charge is not an oxidation state: in a salt it's usually smaller, and in an alloy it also counts how the atoms share the space.", "Our own script averages the atoms' charges, and gives any maximum of the density on a bond between two like atoms of a non-metal or metalloid to those atoms.", "Electrons between the atoms, as in an electride, count as an atom's unless the density has a maximum there."], "values": {"mean_charges_e": {"Rh": -0.31, "Al": 2.0}, "charges_of_unlike_sites_e": {"Rh1": -0.38, "Rh2": -0.19, "Rh3": -0.53, "Rh4": -0.35, "Rh5": -0.16, "Rh6": -0.37, "Rh7": -0.19}, "mean_basin_volumes_Å3": {"Rh": 15.0, "Al": 5.5}}, "structure": {"cell": {"a": 4.646, "b": 5.983, "c": 8.081, "alpha": 72.78, "beta": 73.52, "gamma": 82.9}, "sites": [["Rh", "1a", 0, 0, 0], ["Rh", "2i", 0.0687, 0.4049, 0.7332], ["Rh", "2i", 0.1393, 0.8022, 0.4684], ["Rh", "2i", 0.2018, 0.1987, 0.2008], ["Rh", "2i", 0.2647, 0.5972, 0.9333], ["Rh", "2i", 0.4007, 0.396, 0.4016], ["Rh", "2i", 0.4639, 0.8038, 0.132], ["Al", "2i", 0.3233, 0.0014, 0.6747]], "relaxed_in": "r²SCAN", "starting_structure": "a calculated one from the Alexandria database"}, "ground_state": {"method": "r²SCAN", "program": "our DFT code", "energy_above_hull_meV_per_atom": 53, "magnetic_order": "none"}, "run_times": {"this_property": ["Our DFT code, r²SCAN single point with Bader charges (15 atoms, 490 k-points): 87 s on 16 vCPUs (Intel Xeon)."]}}